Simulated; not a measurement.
{"formula": "La3MoN5", "space_group": "I4/mcm", "property": "large polarons", "method": {"name": "r²SCAN, by Fröhlich's model and Feynman's solution of it, from the band masses, the Born charges and the vibrations at Γ", "program": "dft", "known_error": "In our tests on six simple semiconductors and halides, the electrons' coupling lay within 20% of the value that follows from measurements in five (listed by Devreese, arXiv:cond-mat/0004497) and was half of it in CuCl (whose measured phonon we took from memory), and holes, edges of d or f bands and compounds of Pb, Bi or Po weren't tested."}, "notes": ["Masses are in electron masses, at the polar phonons' energy from each band edge, and α is the Fröhlich coupling. The model leaves out short-range forces, which can trap a carrier whatever its α.", "Here k is in the reciprocal vectors of the cell that is given."], "caution": "Some of these results are doubtful; see the notes after them.", "values": {"electron_frohlich_coupling": null, "electron_polaron_binding_meV": null, "electron_polaron_mass_m_e": null, "hole_frohlich_coupling": null, "hole_polaron_binding_meV": null, "hole_polaron_mass_m_e": null, "mean_longitudinal_polar_phonon_meV": null}, "structure": {"cell": {"a": 6.937, "c": 11.738}, "sites": [["La", "4a", 0, 0, 0.25], ["La", "8h", 0.1783, 0.6783, 0], ["Mo", "4b", 0, 0.5, 0.25], ["N", "4c", 0, 0, 0], ["N", "16l", 0.149, 0.649, 0.3462]], "relaxed_in": "r²SCAN", "starting_structure": "a calculated one from the Open Quantum Materials Database"}, "ground_state": {"method": "r²SCAN", "program": "dft", "energy_above_hull_meV_per_atom": 12, "magnetic_order": "none"}, "notes_on_the_results": {"notes": ["A vibration at Γ is imaginary, at 115i cm⁻¹, so the crystal would distort. That vibration's kinetic energy is 53% La and 44% N.", "ε∞ is 8.86. What follows is for the undistorted crystal, and leaves out any vibration that stays imaginary with the long wave's own field. By the others, 1/ε∞ − 1/ε₀, as a mean over directions, is 0.116. The longitudinal polar modes that screen most lie between 3 and 103 meV. One mean stands for them only roughly. Of all this, only ε∞ counts as a value.", "Electrons, at a point near k = (0, 0, 0.44): the conductivity mass is 0.95, and α uses ⟨√m⟩² = 0.97. Summed over the polar modes, α is 3.55, and with a mean phonon of 24 meV the length √(ħ/2mω) is 12.9 Å. The polaron is bound by 88.3 meV, and its mass is 1.8. With the band's anisotropy, the coupling is taken to add to the polaron's mass as α = 2.95 would in a round band. At 0.24 Å⁻¹ from this edge the band is still within 0.04 eV of it, where even the heaviest fitted mass would put it 0.14 eV away. So the band is flatter along that way than the model takes it to be, or has another valley there, and these carriers' values are rough. Another valley at the zone-boundary point k = (0.5, 0.5, 0), 0.05 eV further from the gap, is left out. None of these numbers for the electrons counts as a value, since the crystal would distort.", "Holes, at the zone-boundary point k = (0, 0, 1): the conductivity mass is 0.96, and α uses ⟨√m⟩² = 1.4, over 2 bands. Summed over the polar modes, α is 4.85, and with a mean phonon of 21 meV the length √(ħ/2mω) is 11.4 Å. The polaron is bound by 109 meV, and its mass is 2.2. With the band's anisotropy, the coupling is taken to add to the polaron's mass as α = 3.73 would in a round band. The bands' mixing, which is left out, would make the polaron heavier. By direction and band, the masses run from about 0.35 to 6.0 or more, so one mass stands for them only roughly. None of these numbers for the holes counts as a value, since the crystal would distort.", "With so narrow a calculated gap, ε∞ and a light band's mass can be far off, and the polarons' values with them.", "The remaining notes are on the crystal's structure and ground state.", "At its size, the gap in r²SCAN is typically 20 to 40% too narrow, by our tests, and can be under half the real one."]}, "run_times": {"this_property": ["r²SCAN DFPT Γ-point phonons, permittivity and Born charges with their ground state (18 atoms, 75 k-points, further k-points of its own for the field's response): 62 s on 16 vCPUs (AMD EPYC).", "r²SCAN single point with band energies, 2 runs (18 atoms, 75 k-points): 10 s (bands at 49 k-points) and 12 s (bands at 50 k-points) on 16 vCPUs (AMD EPYC).", "r²SCAN single point with band energies, 7 runs (18 atoms, 75 k-points): from 12 s (bands at 4 k-points) to 20 s (bands at 11 k-points) on 4 vCPUs (AMD EPYC), summing to 99 s.", "Together these used 29 vCPU-minutes."]}}